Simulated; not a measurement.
{"film": "amorphous InGaZnO₄ of low density (5.53 g/cm³)", "defect": "one added H", "method": "Plane-wave PAW DFT in VASP 6.6.1, with the potentials In_d, Ga_d_GW, Zn, O and H, at 450 eV, in a periodic amorphous cell of about 72 metal atoms, made self-consistent at the one k-point (¼, ¼, ¼). Each run begins with a rough one in PBEsol, which in a charged cell gives a BRMIX warning, as it starts from neutral atoms. Every run is a single point at a structure that r²SCAN relaxed in our DFT code, in a cell that a learned potential had quenched. A defect's structure is a minimum from a search about one site. It needn't be the lowest there, nor its charge the stable one. The cell has one defect for about 100 O, and a uniform background cancels any charge. Its O are matched to the perfect film's by the least movement, which also names any vacant site, and a distance from the defect is from the nearest of that site and its H. r²SCAN and LAK are meta-GGAs, and HSE06 is a screened hybrid. A shift is a core electron's binding energy, as XPS sees it, less its element's mean in the perfect cell. An initial-state shift has no hole, and is that of the depth of r²SCAN's 1s level, for the metals too. A shift with the hole comes from the cost in total energy of taking an electron from one atom's O 1s, In 3d, Ga 2p or Zn 2p shell and out of the cell, while the valence electrons relax, without spin, and the atoms and the other core electrons are held. That cost less the 1s level's depth is set against its mean over eight O, or two atoms of that metal, drawn at random from the perfect cell, and the difference is added to the initial-state shift. A defect's cell is aligned with the perfect one on the levels of the half of the atoms that lie furthest from the defect. The atoms described are any hydroxyl's O, the nearest metal to any H on metal and, where electrons are trapped, the nearby metal or pair of metals whose spheres gain most s electrons in r²SCAN. Beside an H, those must also match the metals that hold the electrons in our DFT code. If that leaves no O or no metal, the most changed one is added, which is that within 4 Å whose 1s level the defect moves most, up or down. In, Ga and Zn count as bonded to O within 2.65, 2.35 and 2.5 Å, and to H within 2.45, 2.2 and 2.25, and H to O within 1.3.", "film's_making": "The film is modelled by 8 cubic, periodic and stoichiometric cells of 168 atoms, with no surface and no hydrogen of their own. A learned potential cooled each from a melt, at 10 K/ps from 1,900 to 700 K, in a swollen box that it then released, which left it less dense, with wider voids. r²SCAN relaxed the cells to zero pressure, though a cube keeps a shear stress of about 1 GPa, and aged them: it put a vacancy (neutral, and +2) or a proton at each O, or a hydride beside each metal atom, relaxed, undid that and relaxed again, and kept any form that was over 0.04 eV lower with no O–O or metal–metal bond. A wider search can still find lower ones. A sputtered or ALD film isn't made so, and its structure may differ.", "known_errors": "An initial-state shift can have the wrong sign beside a defect: in our first 450 or so defects, r²SCAN's hole added 0.4 to 1.0 eV at a hydroxyl, and took 0.3 to 1.0 eV from a metal with trapped electrons, 0.2 ± 0.1 from a hydride's metal and 0.1 ± 0.2 from an O beside a vacancy. Beside a charged defect that was alone, with no free carriers, the shifts would be roughly 0.2 eV higher for each positive charge and lower for each negative one, which can be 100% of them, and that isn't added. The few drawn atoms leave the zero of the shifts with a hole unsure by about 0.04 eV, or 8% of a shift of 0.5 eV. In five defects' cells, a cutoff of 600 eV or four k-points moved r²SCAN's shifts by at most 0.01 eV, or 2% of their mean size. Between gases, such shifts were within about 5% of those of PySCF with all electrons, though each metal had only two or three gases. No larger cell was tried, and no second code has repeated a film.", "lab_check": "Against hydroxyls' measured O 1s shifts in eight crystalline hydroxides and oxyhydroxides, r²SCAN's were 14% (0.16 eV) off on average, mostly too small, which passes our bar of 25%. LAK's and HSE06's were 12% off. In amorphous InGaZnO₄, ZnGa₂O₄ and ZnAl₂O₄, seven separations of O 1s from a metal's line, less the same in that metal's own oxide, were 92% (0.23 eV) off in r²SCAN, which misses that bar, though the sources themselves scatter by 0.1 to 0.3 eV. The shifts of metal–metal bonds in GaSe and InSe had the right sign and were 33% too small, but are too few for a test. No shift at a vacancy or a hydride was checked.", "series": "XPS shifts: added H atoms in amorphous InGaZnO₄ of low density (5.53 g/cm³)", "cell": {"name": "cell 2, site 153", "atoms_with_no_defect": "In24 Ga24 Zn24 O96", "side_Å": 12.94, "film's_density_g/cm³": 5.53}, "charge": "−1", "hydrogen_is": "H on metal", "atoms_within_4_Å_of_the_defect_or_described_below,_by_their_numbers_in_this_cell,_xyz_in_Å": "H 168: 0.00 0.00 0.00; Zn 56: -1.29 -0.56 -0.90; Ga 39: 1.16 0.07 1.37; Zn 58: 1.28 1.14 -1.36; O 123: 1.38 1.79 0.63; O 158: 0.03 -1.83 -1.70; O 94: -0.30 -0.36 2.46; O 128: -0.65 1.40 -1.97; O 141: 2.01 -1.47 0.64; O 74: -1.99 -2.09 0.39; Ga 31: 1.70 -2.12 -1.06; O 157: -3.01 0.44 -0.42; Ga 24: -1.53 2.58 -0.70; O 153: 2.52 -0.34 -1.85; O 152: -1.77 2.41 1.15; Zn 63: -1.75 -1.61 2.19; Zn 61: -0.73 -3.56 -0.14; In 6: 0.15 3.21 1.82; O 92: 2.30 -0.31 2.93; O 140: -2.53 -1.00 -2.65; O 127: -0.19 3.89 -0.72", "about_this_form": ["This form came from a search for H on metal, which usually isn't the lowest at this charge: in r²SCAN a hydroxyl beside a metal–metal bond is often lower."], "atoms": [{"line": "O 1s of atom 158", "is": "the most changed O within 4 Å", "neighbours_(and_how_many_O_each_metal_has)": "Ga at 1.81 Å (5 O), Zn at 2.00 Å (5 O), In at 2.06 Å (6 O), Zn at 2.45 Å (5 O)", "from_the_defect_Å": 2.5, "in_the_perfect_film": "Ga at 1.83 Å (5 O), Zn at 1.92 Å (5 O), In at 2.13 Å (6 O)", "moved_from_there_Å": 0.24, "initial-state_shift_in_r²SCAN_eV": -0.52, "of_which_the_change_from_the_perfect_film_eV": -0.4, "shift_with_the_hole_eV": {"r²SCAN": -0.52, "LAK": -0.57, "HSE06": -0.55}}, {"line": "Zn 2p of atom 56", "is": "the nearest metal to an H on metal", "neighbours": "O at 2.00, 2.05, 2.12, 2.19 and 2.33 Å; H at 1.67 Å; nearest metal Ga at 2.82 Å", "from_the_defect_Å": 1.67, "in_the_perfect_film": "O at 1.92, 1.98, 2.09, 2.12 and 2.23 Å; nearest metal Ga at 2.72 Å", "moved_from_there_Å": 0.17, "initial-state_shift_in_r²SCAN_eV": -0.28, "of_which_the_change_from_the_perfect_film_eV": -0.32, "shift_with_the_hole_eV": {"r²SCAN": -0.5, "LAK": -0.51, "HSE06": -0.56}}], "other_atoms_within_4_Å": {"columns": "the atom (and its neighbours), its distance from the defect in Å, its initial-state shift in r²SCAN, and the change in that from the perfect film, in eV", "rows": ["Ga 39 (4 O and 1 H, was 4 O) 1.80 -0.08 -0.03", "Zn 58 (4 O and 1 H, was 4 O) 2.19 0.11 -0.04", "O 123 (In2GaZn, was InGaZn) 2.35 -0.24 -0.31", "O 94 (InGaZn2) 2.50 -0.10 -0.03", "O 128 (Ga2Zn2) 2.51 0.51 -0.30", "O 141 (Ga2Zn) 2.57 -0.05 -0.25", "O 74 (InZn3) 2.91 -0.07 -0.13", "Ga 31 (5 O) 2.92 -0.32 -0.17", "O 157 (InGaZn) 3.07 -0.15 -0.15", "Ga 24 (4 O) 3.08 -0.06 -0.08", "O 153 (InGa2Zn) 3.14 0.17 -0.03", "O 152 (In2Ga2) 3.20 0.10 -0.03", "Zn 63 (4 O) 3.24 0.09 -0.02", "Zn 61 (5 O, was 4 O) 3.63 0.00 -0.14", "In 6 (5 O, was 6 O) 3.69 -0.26 -0.07", "O 92 (InGaZn2) 3.74 0.00 -0.15", "O 140 (InGaZn2) 3.80 -0.22 -0.09", "O 127 (InGa2, was In2Ga2) 3.96 -0.51 -0.17"]}, "initial-state_shifts_in_r²SCAN_of_the_cell's_96_O": {"mean_change_from_the_perfect_film_of_the_12_within_4_Å_eV": -0.17, "greatest_eV": {"here": 0.67, "at_the_same_sites_in_the_perfect_film": 0.8}, "number_over_+0.8_eV": {"here": 0, "at_the_same_sites_in_the_perfect_film": 1}}, "rough_addition_to_the_shifts_beside_the_defect_if_it_were_alone,_with_no_background_or_free_carriers,_as_a_point_charge_in_the_film's_calculated_static_permittivity_eV": -0.23, "mean_seconds_for_one_hole_on_16_vCPUs,_with_the_last_two_starting_from_r²SCAN's_orbitals": {"the start in PBEsol": 276, "r²SCAN": 525, "LAK": 564, "HSE06": 2428}, "run_times": ["r²SCAN ground state, with core levels and field gradients, in VASP, 2 runs (168 to 169 atoms): 658 to 1,280 s each on 16 vCPUs (AMD EPYC, Intel Xeon).", "single points with a core hole in r²SCAN, then LAK, then HSE06, in VASP, 2 runs (169 atoms): 3,654 to 3,933 s each on 16 vCPUs (AMD EPYC, Intel Xeon).", "LAK ground state, with core levels and field gradients, in VASP (169 atoms): 989 s on 16 vCPUs (AMD EPYC).", "HSE06 ground state, with core levels and field gradients, in VASP (169 atoms): 2,210 s on 16 vCPUs (Intel Xeon)."]}